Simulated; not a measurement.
{"material": "amorphous SiO₂/largely crystalline HfO₂ with an oxide layer of 75% Li and 25% W", "family": "dipole layers between amorphous silica and largely crystalline hafnia", "design": {"dopant": "Li", "codopant": "W", "share": 25}, "added_cations_1e14_per_cm2": {"Li": 5.44, "W": 1.81}, "method": "Learned potentials made this structure. NEP89 quenched the two films, and PET-MAD relaxed them, and then, with every mass set to 25 u, melted the middle of the stack at 5000 K, held it at 3200 K for 4.5 ps, cooled it to 1400 K in 9 ps and then to 100 K, and relaxed it. r²SCAN at 500 eV (PAW, Γ point, dipole correction) then relaxed it for up to 12 steps, towards 0.12 eV/Å. Atoms tagged 0 stayed where the potentials put them, and those tagged 2 moved as one body. The undoped stacks' and crystalline oxides' values were calculated beforehand in the DFT code, with the same PAW files. A threshold shift is the vacuum step of a blank, which is the same stack with a layer of HfO₂, less this stack's.", "check_against_measurements": "This method missed its check: for six elements, differences between mean shifts were 0.32 V off, where 0.25 was allowed and predicting no change gives 0.44. That supports a large change's direction, and not its size. The other quantities are unchecked. No measured shift was compared for Li. No measured shift was compared for W.", "limits": "There is no silicon channel, gate metal or fixed charge, and the layer was put at the interface by hand. The potentials have no explicit long-range electrostatics. PET-MAD's energies favour large dipoles more than r²SCAN's do, so it probably exaggerates differences between layers. The slab's free faces can set its gap. The melt's height is fixed by an assumed volume for each oxide, which the added thickness mostly repeats.", "note": "This is one small glass. Its step scatters from glass to glass by 0.6 to 1.2 V, depending on the layer, so only the mean of many is a prediction. A state's shares are as the DFT code divides it among the atoms, and another division would give other shares.", "zero_of_the_shifts": "The blank only adds HfO₂ to HfO₂, which should shift nothing, yet its vacuum step lies 0.26 ± 0.05 V from that of the stack with no layer, for an unknown cause. So the zero of these shifts is unsure by about that much, and those from the blank were mostly more negative than the measured ones.", "threshold_shift_of_all_cells_V": {"mean": -0.741, "standard_error": 0.079, "cells": 127, "mean_from_the_stack_with_no_layer": -0.474}, "r2SCAN": {"vacuum_step_hafnia_less_silica_eV": -1.173, "slab_gap_eV": 2.234, "highest_filled_state_shares": {"O": 0.93, "Si": 0.05, "Hf": 0.0, "Li": 0.02, "W": 0.0}, "lowest_empty_state_shares": {"O": 0.4, "Si": 0.01, "Hf": 0.06, "Li": 0.01, "W": 0.52}, "threshold_shift_V": -0.522, "largest_force_left_eV_per_angstrom": 0.105, "dopants": {"Li": {"effective_coordination_number": 2.81, "oxygen_bond_angstrom": 1.885, "share_of_its_oxygens_on_Si": 0.65, "share_of_its_oxygens_on_Hf": 0.47}, "W": {"effective_coordination_number": 4.69, "oxygen_bond_angstrom": 1.856, "share_of_its_oxygens_on_Si": 0.36, "share_of_its_oxygens_on_Hf": 0.55}}, "Si_O_Si_bridges": 42, "oxygens_on_one_Si": 12, "O_O_bonds": 0}, "structure_from_the_learned_potentials": {"cell_angstrom": [10.5, 10.5, 28.0], "elements": "O O O O O Si Si O O O O O O O Si O O Si O O O Si Si Si Si O O Si O O O Si O Si O O O O O O O Si O O O Si O Si O O Si Si O O Si O Si O O Si Si O O O Si O Si O O Si O Si O O O O Hf Hf O Hf Hf O O O O O O O O Hf O O Hf Hf O Hf O Hf Hf O O O Hf O Hf Hf O Hf O Hf O O O O Hf O Hf Hf O Hf O Hf O Hf O O O O O O O O O O O O O O O Hf Hf Hf O O O O Li Li Li W Li W O O Li O O O Li O O", "tags": "00010000110000011110000101110100111110010010011010111110110100111001111021121221221111122221212221111121122211212212122211121112221211222121211211111111111111111", "positions_angstrom": [[8.595, 2.858, 5.147], [7.49, 2.323, 7.457], [4.572, 2.184, 7.741], [4.962, 6.62, 11.755], [8.938, 7.068, 8.398], [7.246, 3.088, 6.048], [4.482, 1.883, 6.152], [7.182, 4.684, 6.331], [8.008, 3.393, 12.039], [4.874, 0.211, 9.395], [0.291, 10.341, 7.811], [3.583, 8.041, 5.695], [9.866, 8.601, 6.105], [5.073, 6.066, 6.259], [10.054, 2.414, 5.749], [10.298, 4.747, 11.559], [2.144, 6.187, 11.999], [4.658, 1.857, 9.318], [3.19, 2.016, 10.06], [5.875, 2.416, 5.468], [7.478, 7.368, 6.297], [3.532, 6.531, 6.299], [8.811, 2.454, 8.379], [5.549, 7.974, 11.033], [6.568, 6.095, 6.834], [8.898, 3.568, 9.53], [2.402, 10.044, 10.243], [2.483, 0.957, 11.034], [2.935, 6.519, 7.82], [3.422, 4.857, 9.776], [10.207, 0.818, 5.411], [3.209, 9.513, 6.283], [4.01, 5.389, 13.864], [9.812, 8.858, 11.765], [1.349, 9.418, 15.471], [9.226, 10.019, 15.144], [8.859, 1.107, 9.287], [2.65, 5.409, 5.485], [6.499, 6.269, 8.455], [5.801, 2.632, 10.085], [4.184, 0.282, 5.907], [2.167, 3.931, 6.026], [1.021, 5.91, 9.558], [8.343, 9.506, 7.924], [10.048, 2.59, 7.359], [7.702, 6.708, 9.441], [5.658, 3.152, 13.498], [9.527, 10.202, 8.821], [8.023, 5.648, 10.601], [0.786, 3.398, 5.323], [3.593, 6.462, 12.668], [0.195, 9.963, 14.494], [9.87, 9.528, 10.268], [4.344, 8.293, 10.022], [0.745, 6.046, 11.147], [2.064, 4.099, 7.661], [3.697, 9.594, 9.344], [3.3, 0.601, 12.445], [1.741, 9.798, 5.687], [8.848, 4.305, 10.974], [8.673, 8.107, 7.129], [3.147, 9.31, 7.885], [10.276, 7.327, 11.506], [5.726, 9.196, 12.13], [6.988, 9.931, 12.938], [3.262, 2.797, 5.622], [2.335, 5.307, 8.731], [6.989, 7.895, 10.304], [7.103, 1.029, 12.482], [7.104, 2.575, 13.151], [7.637, 3.27, 18.218], [0.245, 10.005, 6.221], [4.002, 2.748, 22.786], [2.144, 4.735, 18.268], [0.582, 1.02, 17.354], [1.56, 2.748, 22.847], [9.459, 0.979, 18.66], [2.71, 4.497, 22.421], [9.21, 7.997, 20.832], [1.27, 9.494, 17.494], [0.121, 6.246, 21.322], [9.251, 9.752, 22.783], [4.869, 6.214, 19.067], [3.099, 10.069, 18.04], [10.327, 6.261, 19.238], [5.285, 9.664, 19.274], [3.641, 1.383, 14.689], [9.25, 2.751, 22.785], [6.809, 2.749, 22.84], [2.709, 0.997, 22.42], [6.49, 1.0, 21.022], [7.819, 6.208, 18.675], [7.956, 4.499, 22.414], [7.494, 9.962, 16.401], [1.56, 9.745, 22.845], [0.123, 2.749, 21.317], [9.212, 1.005, 20.829], [4.08, 4.368, 18.58], [4.556, 0.937, 18.508], [8.125, 9.983, 18.445], [0.57, 1.112, 14.344], [10.286, 4.511, 17.158], [2.709, 7.996, 22.422], [5.764, 0.387, 16.995], [0.941, 6.241, 17.465], [5.371, 6.249, 21.312], [6.486, 4.5, 21.023], [7.956, 7.998, 22.414], [4.67, 7.827, 16.733], [4.114, 3.551, 14.852], [3.962, 1.0, 20.835], [7.562, 8.11, 16.936], [6.81, 6.25, 22.838], [4.003, 9.752, 22.792], [8.797, 7.985, 18.613], [3.961, 8.003, 20.836], [3.655, 6.722, 15.473], [7.959, 1.0, 22.412], [1.238, 0.998, 21.031], [0.125, 9.747, 21.316], [10.339, 2.814, 19.155], [1.336, 2.964, 17.347], [2.208, 7.701, 18.214], [5.372, 2.749, 21.314], [10.284, 7.957, 17.263], [1.796, 6.429, 15.707], [7.542, 4.784, 16.068], [1.236, 4.5, 21.035], [1.562, 6.246, 22.853], [4.005, 6.249, 22.789], [0.048, 9.783, 19.174], [6.81, 9.75, 22.84], [7.934, 2.496, 14.573], [2.052, 3.105, 15.482], [9.207, 4.505, 20.83], [3.958, 4.503, 20.832], [9.251, 6.248, 22.794], [8.471, 1.476, 16.799], [1.238, 7.993, 21.034], [4.128, 8.126, 18.633], [5.371, 9.75, 21.317], [9.028, 4.652, 18.792], [3.142, 2.41, 17.975], [6.487, 8.0, 21.024], [5.61, 2.814, 16.189], [2.74, 3.341, 13.114], [4.952, 0.249, 15.351], [6.7, 6.484, 17.135], [7.223, 1.581, 10.564], [7.341, 3.089, 16.401], [3.964, 9.453, 12.996], [2.191, 1.76, 13.607], [3.55, 7.772, 13.654], [5.242, 2.794, 19.209], [9.41, 1.484, 15.166], [0.29, 9.405, 12.957], [4.24, 4.936, 16.451], [6.538, 9.918, 14.487], [4.971, 4.352, 10.4], [8.318, 9.15, 12.403], [1.228, 1.556, 11.86]]}, "structure_after_r2SCAN": {"cell_angstrom": [10.5, 10.5, 28.0], "elements": "O O O O O Si Si O O O O O O O Si O O Si O O O Si Si Si Si O O Si O O O Si O Si O O O O O O O Si O O O Si O Si O O Si Si O O Si O Si O O Si Si O O O Si O Si O O Si O Si O O O O Hf Hf O Hf Hf O O O O O O O O Hf O O Hf Hf O Hf O Hf Hf O O O Hf O Hf Hf O Hf O Hf O O O O Hf O Hf Hf O Hf O Hf O Hf O O O O O O O O O O O O O O O Hf Hf Hf O O O O Li Li Li W Li W O O Li O O O Li O O", "tags": "00010000110000011110000101110100111110010010011010111110110100111001111021121221221111122221212221111121122211212212122211121112221211222121211211111111111111111", "positions_angstrom": [[8.595, 2.858, 5.147], [7.49, 2.323, 7.457], [4.572, 2.184, 7.741], [5.045, 6.588, 11.603], [8.938, 7.068, 8.398], [7.246, 3.088, 6.048], [4.482, 1.883, 6.152], [7.182, 4.684, 6.331], [8.066, 3.382, 11.955], [4.864, 0.242, 9.413], [0.291, 10.341, 7.811], [3.583, 8.041, 5.695], [9.866, 8.601, 6.105], [5.073, 6.066, 6.259], [10.054, 2.414, 5.749], [10.335, 4.74, 11.508], [2.173, 6.208, 11.934], [4.636, 1.889, 9.315], [3.145, 2.04, 9.977], [5.875, 2.416, 5.468], [7.478, 7.368, 6.297], [3.532, 6.531, 6.299], [8.811, 2.454, 8.379], [5.586, 7.991, 10.954], [6.568, 6.095, 6.834], [8.906, 3.623, 9.463], [2.378, 10.06, 10.216], [2.465, 0.988, 10.974], [2.935, 6.519, 7.82], [3.409, 4.865, 9.789], [10.207, 0.818, 5.411], [3.209, 9.513, 6.283], [4.128, 5.44, 13.706], [9.87, 8.854, 11.719], [1.562, 9.479, 15.272], [9.395, 10.045, 15.031], [8.867, 1.113, 9.292], [2.65, 5.409, 5.485], [6.499, 6.269, 8.455], [5.779, 2.671, 10.072], [4.184, 0.282, 5.907], [2.167, 3.931, 6.026], [1.013, 5.929, 9.516], [8.343, 9.506, 7.924], [10.048, 2.59, 7.359], [7.71, 6.712, 9.428], [5.715, 3.163, 13.347], [9.527, 10.202, 8.821], [8.041, 5.673, 10.6], [0.786, 3.398, 5.323], [3.66, 6.473, 12.505], [0.354, 10.025, 14.361], [9.9, 9.508, 10.228], [4.346, 8.321, 9.995], [0.769, 6.046, 11.11], [2.064, 4.099, 7.661], [3.689, 9.624, 9.338], [3.34, 0.663, 12.35], [1.741, 9.798, 5.687], [8.881, 4.326, 10.921], [8.673, 8.107, 7.129], [3.147, 9.31, 7.885], [10.303, 7.316, 11.492], [5.779, 9.204, 12.052], [7.053, 9.934, 12.823], [3.262, 2.797, 5.622], [2.335, 5.307, 8.731], [7.026, 7.946, 10.229], [7.142, 1.018, 12.331], [7.147, 2.553, 13.018], [7.81, 3.332, 18.056], [0.245, 10.005, 6.221], [4.213, 2.83, 22.554], [2.326, 4.813, 18.071], [0.788, 1.083, 17.163], [1.771, 2.83, 22.614], [9.665, 1.044, 18.445], [2.92, 4.579, 22.189], [9.421, 8.079, 20.6], [1.48, 9.565, 17.296], [0.332, 6.328, 21.09], [9.461, 9.834, 22.55], [5.083, 6.298, 18.837], [3.306, 10.138, 17.83], [10.52, 6.342, 19.008], [5.494, 9.751, 19.044], [3.758, 1.465, 14.566], [9.461, 2.834, 22.553], [7.019, 2.831, 22.607], [2.92, 1.079, 22.188], [6.7, 1.082, 20.789], [8.021, 6.265, 18.449], [8.166, 4.581, 22.181], [7.663, 10.012, 16.238], [1.771, 9.828, 22.613], [0.334, 2.831, 21.084], [9.423, 1.087, 20.596], [4.268, 4.46, 18.362], [4.738, 1.034, 18.302], [8.345, 10.029, 18.247], [0.676, 1.178, 14.257], [10.476, 4.59, 16.936], [2.92, 8.078, 22.19], [5.971, 0.521, 16.81], [1.134, 6.312, 17.23], [5.582, 6.332, 21.08], [6.696, 4.582, 20.79], [8.167, 8.08, 22.182], [4.887, 7.923, 16.502], [4.237, 3.638, 14.707], [4.173, 1.082, 20.602], [7.755, 8.158, 16.74], [7.02, 6.332, 22.606], [4.213, 9.834, 22.56], [9.013, 8.036, 18.395], [4.172, 8.085, 20.603], [3.809, 6.826, 15.275], [8.17, 1.082, 22.18], [1.448, 1.08, 20.798], [0.336, 9.829, 21.083], [10.549, 2.892, 18.926], [1.504, 3.041, 17.172], [2.43, 7.756, 17.958], [5.582, 2.831, 21.081], [10.491, 8.031, 17.039], [1.956, 6.475, 15.468], [7.742, 4.79, 15.849], [1.446, 4.582, 20.803], [1.773, 6.329, 22.621], [4.216, 6.332, 22.557], [0.262, 9.845, 18.961], [7.021, 9.832, 22.608], [7.957, 2.431, 14.441], [2.16, 3.193, 15.279], [9.418, 4.587, 20.598], [4.169, 4.585, 20.6], [9.461, 6.33, 22.562], [8.663, 1.551, 16.636], [1.448, 8.075, 20.801], [4.341, 8.215, 18.398], [5.582, 9.832, 21.084], [9.227, 4.721, 18.563], [3.326, 2.5, 17.743], [6.698, 8.082, 20.791], [5.714, 2.953, 16.079], [2.843, 3.421, 12.94], [5.127, 0.373, 15.182], [6.856, 6.553, 16.926], [7.161, 1.524, 10.449], [7.473, 3.124, 16.248], [4.012, 9.525, 12.896], [2.287, 1.872, 13.516], [3.656, 7.814, 13.446], [5.423, 2.881, 18.993], [9.503, 1.518, 14.966], [0.388, 9.465, 12.83], [4.386, 5.061, 16.26], [6.644, 9.952, 14.373], [5.015, 4.418, 10.348], [8.384, 9.132, 12.359], [1.248, 1.625, 11.813]]}, "run_times": ["melt and quench of 2 cells with the learned potential PET-MAD, 64 runs (161 atoms): 2,930 to 5,419 s each on 4 vCPUs (AMD EPYC, Intel Xeon).", "r²SCAN relaxation, 127 runs (161 atoms): 95 to 744 s each on 16 vCPUs (AMD EPYC, Intel Xeon).", "HSE06 single point, 4 runs (161 atoms): 447 to 603 s each on 16 vCPUs (AMD EPYC, Intel Xeon)."]}